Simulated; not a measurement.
{"defect": "interstitial O", "place": "3.3 Å inside the electrode from interface 1", "stack": "amorphous Al₂O₃ between Mo(110) electrodes", "series": ["Interstitial O, in a stack of amorphous Al₂O₃ between Mo(110) electrodes, by its depth", "Interstitial O inside the electrode, for amorphous Al₂O₃ between electrodes, by the electrode"], "model": "The clean cell has 245 atoms and an area of 112 Å², with sides of 10.3 and 10.9 Å. It repeats the electrode and the oxide with no vacuum, so it's a shorted capacitor with two interfaces, whose outer planes of metal are 18.4 Å apart. The electrode is 5 atomic planes of bcc Mo(110). It has r²SCAN's lattice. The oxide has its exact formula, with no further oxygen for the electrode. So thin a glass lies partly in layers along the electrodes. The learned potential PET-MAD melted the oxide and cooled it over 19 ps to its bulk's density, with springs that kept the electrode whole and the layers from mixing. r²SCAN took the lowest of 3 such stacks, moved oxygen between its faces and its middle to let out a frozen charge, tried 56 local disturbances on it (none of the last round lowered it by over 0.06 eV), and relaxed its atoms and period. It is one model, and a real interface has many structures. A barrier comes from a straight line through the oxide's inner potentials, extended towards the metal, though in a glass they can bend. ", "method": "Plane-wave PAW DFT, with waves that fade out about a cutoff of 510 eV and end at 561, a shifted 2×2×1 k-mesh and 0.2 eV of Gaussian smearing, extrapolated to none. The meta-GGA r²SCAN relaxed all the atoms. The screened hybrid HSE06, the meta-GGA LAK and the GGA PBEsol are single points on its structures. Each functional's last run had a search for lower electronic states, and a free spin unless a note says otherwise. A hybrid gives the oxide the widest gap of these, and is the least suited to the metal. The learned potential PET-MAD tried it in 14 voids of this region, and relaxed 27 more starts around the best. r²SCAN relaxed 5 of the resulting forms. Before r²SCAN's lowest form was chosen, another learned potential relaxed 64 distortions of the best so far, and r²SCAN relaxed 3 of the new forms that it gave. The lattice is the clean stack's. Every formation energy includes r²SCAN's step to a 4×4×1 mesh, which is +0.02 eV. The oxide's band edges are its bulk's in the same functional, lined up by the potential at its inner atoms. A glass's lie in the tails of its bands. The cell is neutral, so any charge on the defect comes from the electrodes, whose Fermi level sets it. Every value is for this cell's 8.9 × 10¹³ defects per cm², with no correction to a lone defect. Inside the oxide that density favours smaller charges, lowers a positive defect's levels and raises a negative one's. No value has vibrations or temperature.", "known_errors": "Against 10 measured barriers for electrons, in stacks with stoichiometric interfaces, HSE06 was 1.34 eV off on average (42% of their size), mostly too low. That failed our check, as it did no better between like cases than predicting no change. Against 8 measured barriers for electrons, in stacks with oxidised interfaces, HSE06 was 0.80 eV off on average (25% of their size), mostly too low. That failed our check, as it did no better between like cases than predicting no change. A defect's shift of the barrier had the measured sign in 9 of 9 cases in HSE06, as a median over sites, though 7 of those medians were under 0.1 eV. No formation energy or size of a shift was checked. Where this model's barriers differ from a real gate's, a defect inside the oxide can take another charge there, and its energy differs by about its charge times that. In r²SCAN, doubling the cell's area (at one k-point) lowered the formation energies of charged defects inside the oxide by 0.07 to 0.21 eV in HfO₂ (four cases, averaging 3.5% of their mean size) and by 0.4 to 0.5 eV in SiO₂ (three, 23%). It moved two in amorphous Al₂O₃ by −0.1 and +0.7 eV, the second of which had rebuilt the small cell's glass, and two at an interface by up to 0.06 eV. A harder search, from other random starts, agreed within 0.02 eV in 22 of 23 sampled cases, and lowered one O vacancy in a glass by 1.4 eV (23%). Both used only PET-MAD. Further starts from another learned potential lowered 5 of 50 cases by over 0.1 eV, by a median of 0.4 eV (19%) and up to 4.8, and the method says whether this case had those. No search annealed, so a lower form can still be missed, above all in a glass.", "notes": ["In LAK the program warned that some Bader basins are unstable, as they can be in a metal, so those atoms' charges are less sure."], "conventions": "A formation energy exchanges atoms with O₂ molecules. Edges and peaks count from the Fermi level, and the near atoms' places from the defect, with z rising through the oxide from interface 1 to 2. The barrier runs from the Fermi level to the oxide's conduction edge. The bands' shift fades towards a far electrode because the two are shorted. The barrier's shift follows that of the bands back to the nearer interface, and a positive one raises the electrode's effective work function.", "formation_energy_eV": {"HSE06": -0.41, "LAK": -0.68, "r²SCAN": -0.76, "PBEsol": -0.79}, "electron_barrier_of_the_clean_interface_eV": {"HSE06": 1.88, "LAK": 1.63, "r²SCAN": 1.53, "PBEsol": 1.1}, "shift_of_that_barrier_eV": {"HSE06": -0.06, "LAK": -0.05, "r²SCAN": -0.05, "PBEsol": -0.04}, "agreement_of_the_functionals": {"formation_energy": "the same sign in all, with a spread of 0.38 eV, or 58% of its mean size", "shift_of_the_barrier": "the same sign in all, with a spread of 0.02 eV"}, "relaxed_structure": {"r²SCAN": {"bonds_angstrom": {"O246": {"Mo49": 1.97, "Mo39": 1.97, "Mo48": 2.18, "Mo33": 2.22, "Mo54": 2.28, "Mo51": 2.32}}, "broken_bonds_angstrom": {"Mo39–Mo49": 3.93}, "largest_move_of_a_host_atom_angstrom": {"within 5 Å": 0.4, "beyond": 0.1}, "near_atoms_angstrom": {"O246": [0.0, 0.0, 0.0], "Mo49": [-0.92, 1.0, 1.42], "Mo39": [0.92, -1.09, -1.36], "Mo48": [0.5, 1.82, -1.09], "Mo33": [-1.93, -0.2, -1.09], "Mo54": [1.97, 0.13, 1.13], "Mo51": [-0.52, -1.95, 1.15], "Mo71": [0.77, -0.93, 3.14], "Mo44": [-2.16, 2.51, -1.09], "Mo52": [-3.12, -1.18, 1.13], "Mo64": [1.7, 2.87, 1.15], "Mo35": [3.17, 1.12, -1.11], "Mo36": [-1.65, -2.96, -1.1], "Mo17": [-0.71, 0.81, -3.41], "Mo58": [2.23, -2.64, 1.05], "Mo19": [-0.42, -1.91, -3.35], "Mo65": [-2.01, -0.22, 3.31]}}}, "other_minima_without_the_electronic_search": {"r²SCAN": [{"eV_higher": 0.08, "bonded_to": "six Mo"}, {"eV_higher": 0.12, "bonded_to": "five Mo"}, {"eV_higher": 0.17, "bonded_to": "six Mo"}, {"eV_higher": 0.22, "bonded_to": "six Mo"}, {"eV_higher": 0.36, "bonded_to": "six Mo"}, {"eV_higher": 0.41, "bonded_to": "six Mo"}]}, "electrons": {"HSE06": {"oxide_edges_nearest_the_defect_in_the_clean_stack_eV": {"valence": -3.56, "conduction": 1.88}, "bader_charges": {"O246": -1.32, "Mo49": 0.22, "Mo39": 0.17, "Mo48": 0.17, "Mo33": 0.17, "Mo54": 0.23, "Mo51": 0.2}, "their_changes_from_the_clean_stack": {"Mo49": 0.2, "Mo39": 0.19, "Mo48": 0.18, "Mo33": 0.16, "Mo54": 0.17, "Mo51": 0.14}, "spin_on_the_near_atoms_muB": 0.0, "shift_of_the_oxide's_bands_eV_by_distance_from_that_interface": {"4 Å": -0.03, "7 Å": -0.03, "9 Å": -0.04, "12 Å": -0.03, "15 Å": -0.01}}, "LAK": {"oxide_edges_nearest_the_defect_in_the_clean_stack_eV": {"valence": -2.86, "conduction": 1.63}, "bader_charges": {"O246": -1.31, "Mo49": 0.21, "Mo39": 0.17, "Mo48": 0.16, "Mo33": 0.16, "Mo54": 0.23, "Mo51": 0.2}, "their_changes_from_the_clean_stack": {"Mo49": 0.18, "Mo39": 0.18, "Mo48": 0.17, "Mo33": 0.15, "Mo54": 0.16, "Mo51": 0.13}, "spin_on_the_near_atoms_muB": 0.0, "shift_of_the_oxide's_bands_eV_by_distance_from_that_interface": {"4 Å": -0.03, "7 Å": -0.03, "9 Å": -0.04, "12 Å": -0.03, "15 Å": -0.01}}, "r²SCAN": {"oxide_edges_nearest_the_defect_in_the_clean_stack_eV": {"valence": -2.84, "conduction": 1.53}, "bader_charges": {"O246": -1.29, "Mo49": 0.22, "Mo39": 0.18, "Mo48": 0.17, "Mo33": 0.17, "Mo54": 0.21, "Mo51": 0.19}, "their_changes_from_the_clean_stack": {"Mo49": 0.2, "Mo39": 0.19, "Mo48": 0.17, "Mo33": 0.16, "Mo54": 0.16, "Mo51": 0.13}, "spin_on_the_near_atoms_muB": 0.0, "shift_of_the_oxide's_bands_eV_by_distance_from_that_interface": {"4 Å": -0.03, "7 Å": -0.02, "9 Å": -0.04, "12 Å": -0.03, "15 Å": -0.01}}, "PBEsol": {"oxide_edges_nearest_the_defect_in_the_clean_stack_eV": {"valence": -2.52, "conduction": 1.1}, "bader_charges": {"O246": -1.24, "Mo49": 0.22, "Mo39": 0.19, "Mo48": 0.17, "Mo33": 0.17, "Mo54": 0.2, "Mo51": 0.18}, "their_changes_from_the_clean_stack": {"Mo49": 0.21, "Mo39": 0.2, "Mo48": 0.18, "Mo33": 0.16, "Mo54": 0.16, "Mo51": 0.14}, "spin_on_the_near_atoms_muB": 0.0, "shift_of_the_oxide's_bands_eV_by_distance_from_that_interface": {"4 Å": -0.02, "7 Å": -0.02, "9 Å": -0.03, "12 Å": -0.03, "15 Å": -0.01}}}, "run_times": ["survey of an interstitial's places with the learned potential PET-MAD (246 atoms): 113 s on 16 vCPUs (AMD EPYC).", "search of the defect's forms with the learned potential PET-MAD (246 atoms): 175 s on 16 vCPUs (AMD EPYC).", "relaxation with r²SCAN, 9 runs (245 to 246 atoms): 64 to 524 s each on 16 vCPUs (AMD EPYC).", "single point with r²SCAN, 4 runs (245 to 246 atoms): 315 to 1,274 s each on 16 vCPUs (AMD EPYC).", "relaxations with a learned potential, and not DFT (246 atoms): 9 s on one shared H100.", "single point with HSE06, 2 runs (245 to 246 atoms): 140 to 169 s each on one H200.", "single point with LAK, 2 runs (245 to 246 atoms): 856 to 1,866 s each on 16 vCPUs (AMD EPYC).", "single point with PBEsol, 2 runs (245 to 246 atoms): 399 to 832 s each on 16 vCPUs (AMD EPYC)."]}